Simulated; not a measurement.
{"formula": "Sr2Ni3Al9", "space_group": "C2/c", "property": "electric field gradients and quadrupole couplings", "method": {"name": "r²SCAN", "program": "our DFT code", "known_error": "In our tests on 74 crystals, 83 quadrupole couplings of various elements lay typically 10% from the measured ones, and within 25% four times in five, though small ones can be far off."}, "notes": ["The gradients are for atoms at rest. Vzz is the tensor's principal value of largest size. A coupling is the size of eQVzz/h, for the isotope's tabulated quadrupole moment Q (Stone, IAEA, INDC(NDS)-0833, 2021). A site's number counts its element's sites in the structure's order."], "caution": "Some of these results are doubtful; see the notes after them.", "structure": {"cell": {"a": 13.104, "b": 7.493, "c": 10.527, "beta": 114.75}, "sites": [["Sr", "8f", 0.1692, 0.0837, 0.2493], ["Ni", "4c", 0.25, 0.25, 0], ["Ni", "8f", 0.0842, 0.2469, 0.5007], ["Al", "4e", 0, 0.3738, 0.25], ["Al", "8f", 0.0611, 0.0851, 0.931], ["Al", "8f", 0.0961, 0.4157, 0.0402], ["Al", "8f", 0.1017, 0.3184, 0.7466], ["Al", "8f", 0.2252, 0.4191, 0.4343]], "relaxed_in": "r²SCAN", "starting_structure": "a calculated one from the Alexandria database"}, "values": {"sites": {"Sr": {"Vzz_1e21_V_per_m2": 0.66, "asymmetry": 0.68, "isotope": "87Sr", "quadrupole_coupling_size_MHz": 4.86, "highest_NQR_line_MHz": 0.78}, "Ni1": {"Vzz_1e21_V_per_m2": 2.37, "asymmetry": 0.52, "isotope": "61Ni", "quadrupole_coupling_size_MHz": 9.28, "highest_NQR_line_MHz": 4.85}, "Ni2": {"Vzz_1e21_V_per_m2": 1.21, "asymmetry": 0.98, "isotope": "61Ni", "quadrupole_coupling_size_MHz": 4.76, "highest_NQR_line_MHz": 2.73}, "Al1": {"Vzz_1e21_V_per_m2": 1.47, "asymmetry": 0.11, "Vzz_axis": "at 77° to its shortest bond (to Ni)", "isotope": "27Al", "quadrupole_coupling_size_MHz": 5.22, "highest_NQR_line_MHz": 1.56}, "Al2": {"Vzz_1e21_V_per_m2": 2.08, "asymmetry": 0.07, "Vzz_axis": "at 72° to its shortest bond (to Ni)", "isotope": "27Al", "quadrupole_coupling_size_MHz": 7.39, "highest_NQR_line_MHz": 2.21}, "Al3": {"Vzz_1e21_V_per_m2": 3.9, "asymmetry": 0.04, "Vzz_axis": "at 78° to its shortest bond (to Ni)", "isotope": "27Al", "quadrupole_coupling_size_MHz": 13.8, "highest_NQR_line_MHz": 4.15}, "Al4": {"Vzz_1e21_V_per_m2": 1.36, "asymmetry": 0.28, "Vzz_axis": "at 83° to its shortest bond (to Ni)", "isotope": "27Al", "quadrupole_coupling_size_MHz": 4.82, "highest_NQR_line_MHz": 1.42}, "Al5": {"Vzz_1e21_V_per_m2": 1.8, "asymmetry": 0.19, "Vzz_axis": "at 79° to its shortest bond (to Ni)", "isotope": "27Al", "quadrupole_coupling_size_MHz": 6.4, "highest_NQR_line_MHz": 1.91}}}, "ground_state": {"method": "r²SCAN", "program": "our DFT code", "energy_above_hull_meV_per_atom": 76, "magnetic_order": "none"}, "notes_on_the_results": {"notes": ["By Löwdin's projections, Al2's p orbital along the axis of Vzz holds 0.66 electrons, and the two across it 0.78 each on average; Al3's p orbital along the axis of Vzz holds 0.58 electrons, and the two across it 0.81 each on average; Al5's p orbital along the axis of Vzz holds 0.67 electrons, and the two across it 0.79 each on average. These counts move charge from anions to cations, so they compare only between sites with like neighbours, and to about 0.03 electron. In our tests such counts followed large changes of a gradient, but not always those of about 10%.", "The gradient at Ni1 and Ni2 is less sure than the known error says. In our repeats of gradients over 0.3 × 10²¹ V/m² that passed our other checks, our DFT code's and VASP's sizes differed by over a quarter at 17 of 48 sites of Ni and 12 of 44 of Ir, against 4% of all others.", "At Sr, Ni1 and Ni2, a coarser mesh of k-points may change the gradient by up to a quarter, or by 0.04 × 10²¹ V/m² where it is small.", "Where the asymmetry is near 1, Vzz's sign and axis say little."]}, "run_times": {"this_property": ["Our DFT code, r²SCAN single point with electric field gradients, 2 runs (28 atoms): 21 s (144 k-points) and 23 s (240 k-points) on 16 vCPUs.", "Our DFT code, r²SCAN single point (28 atoms, 192 k-points): 35 s on 16 vCPUs (Intel Xeon).", "Together these used 21 vCPU-minutes."]}}